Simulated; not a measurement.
{"property": "core-level binding energies and their shifts (XPS)", "surface": "bare Ir(111)", "species": "H2O2 (hydrogen peroxide), adsorbed whole. 1 of its O is bonded to 1 Ir of the surface.", "structure_from": "r²SCAN+rVV10 in our DFT code relaxed it, after a search with a learned potential. It's the lowest structure found in which the adsorbate stays whole, but the search also met a lower product of a reaction. In that functional it lies at -0.79 eV from the clean slab and the free adsorbate.", "series": ["Core levels after adsorption of oxidants on bare Ir(111), changing the oxidant", "Core levels after adsorption of H2O2 on the close-packed faces of bare metals, changing the metal"], "slab": "The slab was cut from the bulk crystal, with 4 atomic layers. The lowest 2 are held at the bulk's places. Here its cell has 64 Ir, 2 O and 2 H in all, on 1.02 nm², which makes 0.98 of the added species per nm².", "definition": "A binding energy is the energy that takes one electron out of that atom's core shell, with the other electrons relaxed and the nuclei held, as in the main line of an X-ray photoelectron spectrum (XPS). It counts from the Fermi level. For a shift from a gas, the clean face's work function is added. A shift is this line less the other, so that a positive one is a higher binding energy. Its initial-state part is the change in the depth of the shell's Kohn–Sham level without a hole, and its final-state part is the rest, which is negative where the hole is better screened. Satellites, multiplets and vibrations are left out.", "method": "Plane-wave PAW DFT in VASP 6.6.1, in r²SCAN, RPBE and PBEsol, all on that one structure, with a cutoff of 450 eV, real-space projectors, Gaussian smearing of 0.15 eV, a shifted 3×3 mesh, and the Coulomb kernel cut off across the vacuum. The PAW files are Ir, O and H. Each energy is the difference of two self-consistent total energies, with and without the hole (ΔSCF). The hole is spherical and has no spin, and the rest of the core is frozen. The runs have no spin. The electron goes to the Fermi level. Our own classical correction, for a charge and its mirror image with the calculated dipole, takes out the repulsion of the hole's periodic images. Charges are Bader's, from critic2, and count the hole's own. They're only a rough guide to a shift, since a hole makes its atom's basin swell, and the border between two atoms of one element moves easily. So a species' gain of Bader electrons overstates what the hole draws from the slab, most of all where its atom is bonded to the surface. A bond here is a distance within about 0.4 Å of the sum of two covalent radii.", "scale": "The calculation gives only differences, so each functional is made to match one measured line of each element, which no shift depends on: O 1s at 539.9 eV in H2O gas (as given by Ozaki et al., 2016); Ir 4f7/2 at 60.8 eV from the Fermi level in iridium (as given by the X-Ray Data Booklet).", "known_errors": "Our lab check was on faces of metals, clean and with atoms or small molecules. r²SCAN missed 19 measured shifts of the substrate's own top atoms by 0.07 eV on average, or 20% of their mean size (RPBE by 0.06 eV and PBEsol by 0.06 eV), and by 0.1 at most, and had the right sign in 15 of the 15 of 0.2 eV or more. It missed 34 binding energies by 0.20 eV on average, or 0.05% (RPBE by 0.26 eV and PBEsol by 0.27 eV), and by 0.7 at most. In a change of those from one species or surface to another it missed by 0.29 eV, or 23% of the changes' mean size. That met our own marks. On the molecules by which we chose the PAW files, r²SCAN's shifts differed on average from those of all-electron PySCF, whose whole core relaxes, by 0.03 eV for O (2%; 8 molecules; 0.05 eV in the final-state part alone). No all-electron calculation has tested the frozen core of Ir. In tests on Al, Cu or Ru, a line moved by 0.02 eV on average and 0.07 at most with the holes twice as far apart, at the same coverage (6 holes, in PBEsol); by 0.01 eV on average and 0.02 at most with a finer k-mesh (6 holes, in PBEsol); by 0.04 eV on average and 0.14 at most with a cutoff of 600 eV and exact projectors (6 holes, in r²SCAN). At the top of a tall species the holes' distance moved one by 0.11 eV. No thicker slab of a metal was tested. No shift of a surface species from a free molecule was checked against measurements, and such a one also has the error of the face's vacuum level. The lines are for this coverage, and include the field of the species in the other cells. In three PBEsol tests outside metals, a quarter of the coverage moved a line by 0.14 to 0.37 eV, or 14 to 27% of the species' change to the vacuum level. A line also depends on its structure: bonds 0.02 Å shorter moved one molecule's Hf 4f by 0.22 eV.", "substrate": {"about": "Its own lines are of a hole in a supercell of 64 atoms of the bulk crystal, at the slab's calculated lattice. The scales' crystals have lattices of their own, so even a pure metal's line can differ a little from the one that sets its scale.", "binding_energy_eV": {"Ir 4f7/2": {"r²SCAN": 60.81, "RPBE": 60.81, "PBEsol": 60.81}}, "clean_face's_work_function_eV": {"r²SCAN": 5.56, "RPBE": 5.35, "PBEsol": 5.64}, "work_function_with_the_species_in_r²SCAN_eV": 5.47}, "lines": [{"line": "O 1s", "atom": "O1", "which_is": "O in H2O2, bonded to H and O, and to Ir of the surface", "atoms_like_it_with_itself": 1, "bond_lengths_ang": {"H": [0.98], "O": [1.46], "surface Ir": [2.22]}, "height_over_the_clean_face's_outermost_heavy_atom_ang": 2.3, "binding_energy_eV": {"r²SCAN": 533.16, "RPBE": 533.07, "PBEsol": 533.13}, "shifts": [{"from": "free H2O2's O bonded to H and O", "eV": {"r²SCAN": -2.16, "RPBE": -2.43, "PBEsol": -2.19}, "initial-state_part_in_r²SCAN_eV": 2.3, "final-state_part_in_r²SCAN_eV": -4.46}], "in_r²SCAN": {"bader_charge_without_and_with_the_hole_e": [-0.66, -0.55], "species'_gain_of_bader_electrons_with_the_hole": 0.73, "correction_for_the_hole's_images_already_included_eV": 0.0}}, {"line": "O 1s", "atom": "O2", "which_is": "O in H2O2, bonded to H and O", "atoms_like_it_with_itself": 1, "bond_lengths_ang": {"H": [0.99], "O": [1.46]}, "height_over_the_clean_face's_outermost_heavy_atom_ang": 3.0, "binding_energy_eV": {"r²SCAN": 531.7, "RPBE": 531.61, "PBEsol": 531.63}, "shifts": [{"from": "free H2O2's O bonded to H and O", "eV": {"r²SCAN": -3.61, "RPBE": -3.88, "PBEsol": -3.7}, "initial-state_part_in_r²SCAN_eV": 1.08, "final-state_part_in_r²SCAN_eV": -4.69}], "in_r²SCAN": {"bader_charge_without_and_with_the_hole_e": [-0.57, -0.5], "species'_gain_of_bader_electrons_with_the_hole": 0.8, "correction_for_the_hole's_images_already_included_eV": -0.01}}, {"line": "Ir 4f7/2", "atom": "Ir3", "which_is": "surface Ir bonded to 9 Ir, and to O of the species", "atoms_like_it_with_itself": 1, "bond_lengths_ang": {"Ir": "2.69 to 2.74", "species O": [2.22]}, "height_over_the_clean_face's_outermost_heavy_atom_ang": 0.0, "binding_energy_eV": {"r²SCAN": 60.66, "RPBE": 60.64, "PBEsol": 60.66}, "shifts": [{"from": "the substrate's own line", "eV": {"r²SCAN": -0.15, "RPBE": -0.16, "PBEsol": -0.14}, "initial-state_part_in_r²SCAN_eV": -0.17, "final-state_part_in_r²SCAN_eV": 0.02}], "in_r²SCAN": {"bader_charge_without_and_with_the_hole_e": [0.1, -0.06], "correction_for_the_hole's_images_already_included_eV": 0.0}}], "agreement_of_the_functionals": {"shifts_whose_sign_they_agree_on": 3, "shifts_whose_sign_they_disagree_on": 0, "their_mean_span": "0.19 eV, or 9% of the shifts' mean size"}, "clean_face's_top_atoms'_binding_energies_in_r²SCAN_eV": ["Ir bonded to 9 Ir, 0.0 Å deep: 60.34", "Ir bonded to 12 Ir, 2.2 Å deep: 60.96"], "structure": {"about": "In Å, with z along the outward normal. The atoms with lines are numbered, and the rest of the species and the slab's nearest atoms follow.", "cell_ang": [[10.844, 0.0, 0.0], [-5.422, 9.391, 0.0], [0.0, 0.0, 20.0]], "atoms": ["O1 0.00 0.00 0.00", "O2 1.13 0.57 0.73", "Ir3 0.11 0.00 -2.21", "H -0.70 0.65 0.18", "H 1.61 1.01 -0.01", "Ir 1.46 2.37 -2.26", "Ir 0.10 -1.55 -4.41", "Ir 1.45 0.79 -4.41", "Ir -1.25 0.79 -4.42", "Ir -1.26 -2.35 -2.27", "Ir 1.47 -2.36 -2.26", "Ir 2.83 0.01 -2.26", "Ir -2.62 0.01 -2.26", "Ir -1.26 2.38 -2.26"]}, "run_times": ["the ground state of a slab in VASP, in PBEsol and then RPBE and then r²SCAN (68 atoms): 1,336 s on 16 vCPUs (AMD EPYC).", "a core hole of a slab in VASP, in PBEsol and then RPBE and then r²SCAN, 3 runs (68 atoms): 1,734 to 2,550 s each on 16 vCPUs (AMD EPYC)."]}